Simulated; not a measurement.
{"formula": "C7H6N2O3", "space_group": "P2_1/c", "property": "relaxed structure and formation energy", "method": {"name": "r²SCAN+rVV10", "program": "dft", "known_error": "On molecular and organic crystals with hydrogen in our tests, none with a Hubbard U, it put 14 formation energies 0.1 eV per atom below their measured enthalpies, and made volumes 5% too small, on average. Its competing phases and elements may have used any of our builds. Put on one zero, their energies agreed within 0.13 meV per atom in nine of ten, but about one magnetic run in fifty ended in another state."}, "notes": ["The hull is built from a list of measured and predicted phases of these elements, in the same method. Most of those were relaxed by a learned potential and then loosely by DFT, which in a few left the potential's cell as it was.", "The formation energy leaves out zero-point energy, which matters with so much hydrogen.", "The cohesive energy is relative to free atoms, and not to free molecules.", "An organic compound can lie far above the hull and still keep, since its bonds change only over high barriers.", "The groups are judged by their atoms' distances, and leave out bonds to metals.", "A label such as C1 counts that element's sites, in the structure's order.", "The formation energy is relative to graphite, H₂ molecules, O₂ molecules and N₂ molecules.", "Our list of phases has no other structure of this formula, so none was compared.", "In a crystal of molecules, the gap in r²SCAN+rVV10 was typically 35 to 45% narrower than by G₀W₀ in our tests."], "caution": "Some of these results are doubtful; see the notes after them.", "values": {"formation_energy_eV_per_atom": -0.081, "energy_above_hull_meV_per_atom": 489, "cohesive_energy_eV_per_atom": 4.87, "band_gap_eV": 2.06, "gap_is_direct": false, "least_direct_gap_eV": 2.09, "density_g_per_cm3": 1.59, "volume_Å3_per_atom": 9.61, "magnetic_order": "none", "covalent_groups_of_non_metals_per_formula_unit": {"C7H6N2O3": 1}, "dimensions_of_bonding": 0, "is_polar": false, "nearest_neighbours_Å": {"H–O": 0.99, "C–H": 1.08, "O–N": 1.23, "C–N": 1.28, "C–C": 1.39}, "neighbours": {"C1, C2, C3 and C6": "1 H at 1.08 Å and 2 C at 1.39 to 1.40 Å (C–C–C 118 to 121°)", "C4": "3 C (1 at 1.39, 1 at 1.40 and 1 at 1.45 Å)", "C5": "2 C at 1.39 Å and 1 N at 1.46 Å", "C7": "1 H at 1.09 Å, 1 N at 1.28 Å and 1 C at 1.45 Å (N–C–C 123°)", "H1, H2, H3, H4 and H5": "1 C at 1.08 to 1.09 Å", "H6": "1 O at 0.99 Å, facing 1 N at 1.83 Å (O–H···N 155°)", "O1 and O2": "1 N at 1.23 Å", "O3": "1 H at 0.99 Å and 1 N at 1.38 Å", "N1": "2 O at 1.23 Å (124° apart) and 1 C at 1.46 Å", "N2": "1 C at 1.28 Å and 1 O at 1.38 Å (C–N–O 113°)"}, "lowest_mixture_of_other_formulas": [{"formula": "NH4HCO3", "space_group": "Pccn", "share_of_atoms": 0.417, "formation_energy_eV_per_atom": -0.965, "structure_is_from": "the Materials Project"}, {"formula": "C", "share_of_atoms": 0.326}, {"formula": "NH4CH2O2N", "space_group": "Ibam", "share_of_atoms": 0.229, "formation_energy_eV_per_atom": -0.731, "structure_is_from": "the Materials Project"}, {"formula": "N2", "space_group": "P4_2/mnm", "share_of_atoms": 0.028, "formation_energy_eV_per_atom": -0.047, "structure_is_from": "the Materials Project"}], "energy_above_that_mixture_meV_per_atom": 489}, "structure": {"cell": {"a": 3.603, "b": 6.89, "c": 29.707, "beta": 110.22}, "sites": [["C", "4e", 0.0005, 0.068, 0.113], ["C", "4e", -0.0116, 0.5255, 0.6915], ["C", "4e", 0.1609, 0.2941, 0.3269], ["C", "4e", 0.1498, 0.1134, 0.9051], ["C", "4e", 0.0675, 0.1074, 0.1609], ["C", "4e", 0.2296, 0.2502, 0.3746], ["C", "4e", 0.2072, 0.1517, 0.9551], ["H", "4e", 0.0674, 0.1754, 0.0903], ["H", "4e", 0.2278, 0.1879, 0.304], ["H", "4e", 0.0472, 0.4897, 0.7287], ["H", "4e", 0.1321, 0.0355, 0.9753], ["H", "4e", 0.3473, 0.1093, 0.3884], ["H", "4e", 0.5324, 0.5506, 0.9671], ["O", "4e", 0.2588, 0.3387, 0.2208], ["O", "4e", 0.3575, 0.1009, 0.6543], ["O", "4e", 0.3579, 0.1817, 0.5229], ["N", "4e", 0.238, 0.2947, 0.18], ["N", "4e", 0.336, 0.1861, 0.4755]], "relaxed_in": "r²SCAN+rVV10", "before_relaxation": {"source": "a measured one from the Crystallography Open Database", "space_group": "P2_1/c", "cell": {"a": 3.774, "b": 7.036, "c": 28.832, "beta": 96.28}, "sites": [["C", "4e", 0.0409, 0.0087, 0.1116], ["C", "4e", 0.0779, 0.62, 0.6895], ["C", "4e", 0.0801, 0.2144, 0.3285], ["C", "4e", 0.1186, 0.1576, 0.906], ["C", "4e", 0.1359, 0.0226, 0.1588], ["C", "4e", 0.1753, 0.196, 0.3756], ["C", "4e", 0.2231, 0.1696, 0.9562], ["H", "4e", 0.0827, 0.1088, 0.0919], ["H", "4e", 0.1221, 0.115, 0.3086], ["H", "4e", 0.1426, 0.6059, 0.7214], ["H", "4e", 0.195, 0.0629, 0.9745], ["H", "4e", 0.2794, 0.0835, 0.3872], ["H", "4e", 0.4968, 0.605, 0.9641], ["O", "4e", 0.3644, 0.2202, 0.2189], ["O", "4e", 0.4002, 0.1865, 0.6496], ["O", "4e", 0.4343, 0.2061, 0.524], ["N", "4e", 0.3119, 0.1991, 0.177], ["N", "4e", 0.3504, 0.1809, 0.4758]]}}, "measured": ["The calculation began from the structure of COD 2225886 (Abbas et al., Acta Crystallographica E, 2010, doi:10.1107/S1600536810013978)."], "notes_on_the_results": {"notes": ["DFT reaches this structure both by itself and after a learned potential has taken the relaxation's first steps. No distortion of lower symmetry was looked for, except any that an order of spins or orbitals brings, so the crystal may be unstable against one.", "The crystal's relaxation moved far from the starting structure.", "Its volume ends 9% smaller than in the measured structure from which it began. The calculation leaves out thermal and zero-point expansion.", "The strongest bonds, judged by their lengths, form separate C₇H₆O₃N₂ groups, and the shortest contact between those is H–N at 1.83 Å. Between atoms other than H it is O–N at 2.76 Å.", "No moments survive from a start with parallel spins.", "The band gap is indirect, from Γ to the zone-boundary point k = (0.5, 0, −1). The least direct gap lies at Γ. Here k is in the reciprocal axes of the conventional cell."]}, "run_times": {"relaxation_and_ground_state": ["The learned potential PET-MAD, first guess at the structure, which DFT may not use (72 atoms): 42 s on 4 vCPUs (AMD EPYC).", "r²SCAN+rVV10 single point, 2 runs (72 atoms, 18 k-points, spin-polarised): 30 to 33 s each on 16 vCPUs (Intel Xeon).", "r²SCAN+rVV10 relaxation, 5 runs (72 atoms): from 22 s (20 k-points, 2 steps) to 61 s (18 k-points, 18 steps) on 16 vCPUs, summing to 3.0 min.", "r²SCAN+rVV10 single point with band energies, 2 runs (72 atoms, 20 k-points): 34 s (bands at 45 k-points) and 34 s (bands at 38 k-points) on 16 vCPUs (Intel Xeon).", "Together these used 85 vCPU-minutes."]}}